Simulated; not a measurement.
{"material": "Hf0.5Zr0.5O2, as a (111) film at +2% biaxial strain", "series": ["Hf0.5Zr0.5O2, in a cell of 32 formula units, as a film at +2% strain: the film's plane changes", "Hf0.5Zr0.5O2, in a cell of 32 formula units, as a (111) film: the strain changes", "Fluorite oxides, in a cell of 32 formula units, as a (111) film at +2% strain: the host changes"], "method": "Plane-wave PAW DFT in our DFT code, with static nuclei, in a neutral periodic cell of 32 formula units, Hf16Zr16O64. Structures were searched with the learned potential PET-MAD, which also proposed the steps, and relaxed on r²SCAN+rVV10's forces at the k-point (¼, ¼, ¼). Values in r²SCAN, PBEsol and LDA are each relaxed again in that functional, on its own lattice, and HSE06's are single points on the r²SCAN+rVV10 structures. Energies, gaps and charges are taken on four k-points that include Γ, after a search for lower electronic states, which also tries spin in the main method, and in the others if the gap is narrow. A gap is between the last filled and the first empty level there, a defect's included. The smooth cutoff is centred at 570 eV, or 510 eV in HSE06. The film is a bulk cell with no surfaces, whose plane is held at this strain from the same composition's stress-free polar phase (positive is tensile). It can stretch and shear out of that plane. The polar phase's long axis is a, its polar and spacer layers alternate along b, and its polar axis is c. Space groups are those of the pure oxides. The starting state was tested for a plateau by relaxing its atoms further, towards 0.001 eV/Å, and then its cell if they moved, and any fall of over 0.5 meV per formula unit was kept. The reversed states and any minimum on a route weren't tested so. The cations are in one fixed quasi-random arrangement. Coordinations are Hoppe's effective ones, with their weighted bond lengths. Uniform reversal is a climbing elastic band on which the rows of anions along c are held in step, as is the ions' net shift along a and b. The atoms are otherwise free. A barrier is its top over the starting state. That top wasn't tested for a second unstable direction, so a lower way may lie beside it. The polarisation is half the charge that a reversal moves along c, by Berry phases. Those phases, and the images' and the reversed state's energies, are at (¼, ¼, ¼). The steepest slope is the field along c at which the band's own path would run downhill throughout. Nothing is relaxed in a field, so it only estimates the intrinsic coercive field. Real films switch by nuclei and moving walls, at lower fields. The free path holds no atoms, and its barrier depends on the cell's size. It was searched with PET-MAD, on which its way between the saddles rests. The other methods have only the saddle that is highest in the main one.", "known_errors": ["The checks against measurements give mean differences, for r²SCAN+rVV10 unless another method is named. Our marks were set beforehand. A value's is in brackets, and changes between compositions or stresses have to be within 50% of their size, with 80% going the right way.", "The polarisation by the tetragonal route, against spontaneous ones inferred from Y-doped HfO2 films: 12% off on 3 values (mark 20%). This met our marks.", "That polarisation, against √3 times the remanent one of (111) HfO2 films with Ce, Y or Zr: 2.1 times as large on 5 values (mark 20%); the changes are 46% off; 2 of 2 go the right way. This missed our marks. A remanent value counts only the part of a film that is polar and switches.", "The steepest slope of a uniform reversal's energy against its polarisation, on the route where it's least, against the coercive fields along c of (111) HfO2 films with Ce, Y or Zr: 7.7 times as large on 5 values (mark 50%). This missed our marks. Films switch by nuclei and moving walls.", "Barriers have no measured values. Other dopants weren't checked, nor the effects of vacancies or strain.", "VASP's r²SCAN+rVV10 differs by 4% on 22 barriers (of 74 meV per formula unit on average).", "In undoped crystals, on 24 barriers (of 106 meV per formula unit on average), the differences from the RPA are 5% for r²SCAN+rVV10, 7% for r²SCAN, 5% for PBEsol, 9% for LDA and 12% for HSE06.", "The free path is searched twice, the second time harder, and the lower sound one is kept. ", "Our DFT code warns that the Berry phases' mesh is coarse, but 2×2×4 k-points changed 15 polarisations by 0.3% at most.", "Another quasi-random arrangement of the dopants changed 48 uniform barriers by 11% on average, and 37 meV per formula unit at most."], "doubts": ["Some of these results are doubtful; see the notes after them."], "starting_state": {"r²SCAN+rVV10": {"a_b_c_A": [5.299, 5.082, 5.096], "angles_deg": [91.4, 91.4, 91.3], "volume_per_cation_site_A3": 34.28, "by_element": {"Hf": {"coordination": 6.7, "bond_A": 2.143, "bader_charge_e": 2.73}, "Zr": {"coordination": 6.6, "bond_A": 2.154, "bader_charge_e": 2.69}, "O": {"coordination": 3.4, "bond_A": 2.148, "bader_charge_e": -1.36}}, "mean_anion_shifts_from_fluorite_A": {"tetragonal_along_a": 0.364, "polar_along_c": 0.267, "antipolar_along_c": 0.266}, "mean_stress_in_the_plane_GPa": 6.8}, "gap_eV": {"r²SCAN+rVV10": 4.52, "HSE06": 5.65}}, "uniform_reversal": {"by the tetragonal structure": {"motion": "The threefold oxygens go back through their fluorite sites, and the same layers end polar.", "barrier_meV_per_formula_unit": {"r²SCAN+rVV10": 47.2, "r²SCAN": 45.3, "PBEsol": 44.9, "LDA": 44.4, "HSE06": 46.2}, "polarisation_uC_per_cm2": {"r²SCAN+rVV10": 48.2, "r²SCAN": 45.7, "PBEsol": 49.0, "LDA": 51.6}, "steepest_slope_as_a_field_there_and_back_MV_per_cm": {"r²SCAN+rVV10": [11.5, 11.1], "r²SCAN": [10.4, 10.1], "PBEsol": [11.0, 10.6], "LDA": [11.6, 10.8]}, "reversed_state's_energy_meV_per_formula_unit": {"r²SCAN+rVV10": -1.9, "r²SCAN": -2.1, "PBEsol": -1.8, "LDA": -1.9}, "r²SCAN+rVV10": {"band": "It began as a straight one by the undistorted tetragonal structure, since a band by way of the relaxed tetragonal minimum was higher.", "polarisation_normal_to_the_film_uC_per_cm2": 27.5, "anions'_mean_travel_against_the_cations_A": 0.53, "effective_charge_of_an_anion_over_that_travel_e": -1.95, "images": {"charge_switched_uC_per_cm2": [0.0, 6.8, 13.6, 21.4, 32.3, 40.0, 50.0, 61.5, 68.0, 75.7, 82.9, 89.6, 96.4], "energy_meV_per_formula_unit": [0.0, 6.8, 22.7, 39.2, 47.1, 45.3, 42.6, 44.3, 43.1, 35.0, 19.9, 4.8, -1.9], "largest_force_left_eV_per_A": 0.04}}, "top": {"r²SCAN+rVV10": {"a_b_c_A": [5.249, 5.103, 5.092], "angles_deg": [91.2, 92.0, 91.6], "volume_per_cation_site_A3": 34.06, "by_element": {"Hf": {"coordination": 6.2, "bond_A": 2.127, "bader_charge_e": 2.74}, "Zr": {"coordination": 6.2, "bond_A": 2.139, "bader_charge_e": 2.69}, "O": {"coordination": 3.1, "bond_A": 2.133, "bader_charge_e": -1.36}}, "mean_anion_shifts_from_fluorite_A": {"tetragonal_along_a": 0.312, "polar_along_c": 0.083, "antipolar_along_c": 0.078}, "mean_stress_in_the_plane_GPa": 3.7}, "gap_eV": {"r²SCAN+rVV10": 4.78, "HSE06": 5.92}}}, "with the layers changing roles": {"motion": "The spacer layers turn polar as the polar ones turn into spacers. Halfway is the Pbcn structure, or the tetragonal one where the antipolar shift vanishes.", "barrier_meV_per_formula_unit": {"r²SCAN+rVV10": 71.7, "r²SCAN": 47.2, "PBEsol": 70.7, "LDA": 109.2, "HSE06": 35.4}, "HSE06_along_the_band": {"about": "The r²SCAN+rVV10 top is image 7, where the start is 0. HSE06 was run on each inner image whose r²SCAN+rVV10 energy over the start is positive and exceeds 80% of HSE06's at that top, and its highest counts as its top. Its own path wasn't relaxed.", "energy_by_image_meV_per_formula_unit": {"2": 20.8, "3": 33.5, "4": 34.0, "5": 27.0, "6": 21.4, "7": 29.4, "8": 35.4, "9": 33.5, "10": 20.3}}, "another_way": "In r²SCAN+rVV10 this band keeps an antipolar shift halfway, as the Pbcn structure does. A second band to the same state, begun by the tetragonal structure, has a barrier of 47.3 meV per formula unit. So this route's other values aren't for the lowest way to that state.", "polarisation_uC_per_cm2": {"r²SCAN+rVV10": 48.4, "r²SCAN": 46.0, "PBEsol": 49.2, "LDA": 51.8}, "steepest_slope_as_a_field_there_and_back_MV_per_cm": {"r²SCAN+rVV10": [14.4, 14.4], "r²SCAN": [11.2, 11.3], "PBEsol": [15.6, 14.5], "LDA": [18.4, 18.2]}, "reversed_state's_energy_meV_per_formula_unit": {"r²SCAN+rVV10": 0.4, "r²SCAN": 0.3, "PBEsol": 0.3, "LDA": 0.4}, "antipolar_shift_near_halfway_A": {"r²SCAN+rVV10": 0.33, "r²SCAN": 0.34, "PBEsol": 0.32, "LDA": 0.28}, "r²SCAN+rVV10": {"polarisation_normal_to_the_film_uC_per_cm2": 27.6, "anions'_mean_travel_against_the_cations_A": 0.532, "effective_charge_of_an_anion_over_that_travel_e": -1.95, "images": {"charge_switched_uC_per_cm2": [0.0, 7.9, 16.3, 25.1, 33.3, 40.2, 48.4, 57.2, 63.9, 72.3, 80.7, 89.0, 96.8], "energy_meV_per_formula_unit": [0.0, 10.4, 35.2, 58.0, 68.9, 70.5, 70.2, 71.8, 69.9, 57.4, 34.5, 10.5, 0.4], "largest_force_left_eV_per_A": 0.03}}, "top": {"r²SCAN+rVV10": {"a_b_c_A": [5.506, 5.035, 5.181], "angles_deg": [91.0, 88.2, 89.4], "volume_per_cation_site_A3": 35.89, "by_element": {"Hf": {"coordination": 5.8, "bond_A": 2.09, "bader_charge_e": 2.74}, "Zr": {"coordination": 5.8, "bond_A": 2.103, "bader_charge_e": 2.7}, "O": {"coordination": 2.9, "bond_A": 2.097, "bader_charge_e": -1.36}}, "mean_anion_shifts_from_fluorite_A": {"tetragonal_along_a": 0.483, "polar_along_c": -0.053, "antipolar_along_c": 0.303}, "mean_stress_in_the_plane_GPa": 2.3}, "gap_eV": {"r²SCAN+rVV10": 5.08, "HSE06": 6.24}}}, "across the cation planes": {"motion": "The threefold oxygens go on through a plane of cations, by the Pbcm structure. That moves charge the opposite way to the other two routes.", "barrier_meV_per_formula_unit": {"r²SCAN+rVV10": 165.7, "r²SCAN": 178.2, "PBEsol": 167.9, "LDA": 168.3, "HSE06": 197.1}, "polarisation_uC_per_cm2": {"r²SCAN+rVV10": 70.8, "r²SCAN": 72.7, "PBEsol": 70.4, "LDA": 69.7}, "steepest_slope_as_a_field_there_and_back_MV_per_cm": {"r²SCAN+rVV10": [16.0, 16.2], "r²SCAN": [16.7, 16.8], "PBEsol": [16.5, 16.6], "LDA": [17.1, 17.4]}, "reversed_state's_energy_meV_per_formula_unit": {"r²SCAN+rVV10": -0.7, "r²SCAN": -0.9, "PBEsol": -0.7, "LDA": -0.7}, "r²SCAN+rVV10": {"polarisation_normal_to_the_film_uC_per_cm2": 40.4, "anions'_mean_travel_against_the_cations_A": 0.743, "effective_charge_of_an_anion_over_that_travel_e": -2.04, "images": {"charge_switched_uC_per_cm2": [0.0, 8.9, 20.8, 35.9, 52.9, 70.9, 88.7, 105.6, 120.8, 132.8, 141.7], "energy_meV_per_formula_unit": [0.0, 10.5, 44.5, 96.1, 144.8, 165.1, 145.4, 97.1, 44.8, 10.0, -0.7], "largest_force_left_eV_per_A": 0.04}}, "top": {"r²SCAN+rVV10": {"a_b_c_A": [5.338, 5.023, 5.029], "angles_deg": [92.9, 91.7, 91.5], "volume_per_cation_site_A3": 33.64, "by_element": {"Hf": {"coordination": 6.0, "bond_A": 2.122, "bader_charge_e": 2.72}, "Zr": {"coordination": 6.0, "bond_A": 2.137, "bader_charge_e": 2.68}, "O": {"coordination": 3.0, "bond_A": 2.116, "bader_charge_e": -1.35}}, "mean_anion_shifts_from_fluorite_A": {"tetragonal_along_a": 0.358, "polar_along_c": 0.63, "antipolar_along_c": 0.631}, "mean_stress_in_the_plane_GPa": 8.0}, "gap_eV": {"r²SCAN+rVV10": 4.6, "HSE06": 5.58}}}}, "easiest_uniform_route": {"r²SCAN+rVV10": "by the tetragonal structure or with the layers changing roles (within 2 meV)", "note": "r²SCAN+rVV10 counts the second band with the layers changing roles. The other methods have only the first bands."}, "lowest_free_path_found": {"search": "PET-MAD relaxed 14 paths, towards 3 reversed states. The one that was kept, by its r²SCAN+rVV10 top, began as the route across the cation planes, taken by single rows of oxygen. It has 7 high summits in PET-MAD, of which r²SCAN+rVV10 refined 1. No path began from the second, lower band with the layers changing roles, which might have led to a lower one.", "barrier_meV_per_formula_unit": {"r²SCAN+rVV10": 8.8, "HSE06": 11.5}, "PET-MAD": {"deepest_well_on_the_way_under_both_polar_states_meV_per_formula_unit": 3}, "r²SCAN+rVV10": {"barrier_eV_per_cell": 0.28, "barrier_over_the_lowest_uniform_one": 0.19, "rows_of_oxygen_at_the_top": {"under a fifth of the way": 0, "on their way": 4, "over four fifths of the way": 4}}, "top": {"r²SCAN+rVV10": {"a_b_c_A": [5.342, 5.018, 5.07], "angles_deg": [92.5, 91.2, 91.5], "volume_per_cation_site_A3": 33.92, "by_element": {"Hf": {"coordination": 6.7, "bond_A": 2.138, "bader_charge_e": 2.73}, "Zr": {"coordination": 6.7, "bond_A": 2.149, "bader_charge_e": 2.69}, "O": {"coordination": 3.4, "bond_A": 2.142, "bader_charge_e": -1.35}}, "mean_anion_shifts_from_fluorite_A": {"tetragonal_along_a": 0.292, "polar_along_c": 0.809, "antipolar_along_c": 0.811}, "mean_stress_in_the_plane_GPa": 3.0}, "gap_eV": {"r²SCAN+rVV10": 4.68, "HSE06": 5.81}}}, "changes": {"from": "Hf0.5Zr0.5O2, as a (111) film at 0% biaxial strain", "the barrier to uniform reversal by the tetragonal structure, in meV per formula unit": {"r²SCAN+rVV10": -15.4, "r²SCAN": -16.1, "PBEsol": -14.6, "LDA": -13.2, "HSE06": -13.8, "methods_agree_on_the_sign": "yes"}, "the barrier to uniform reversal with the layers changing roles, in meV per formula unit": {"r²SCAN+rVV10": -18.9, "r²SCAN": -22.2, "PBEsol": -15.0, "HSE06": -25.2, "methods_agree_on_the_sign": "yes among these, but there is no value in LDA", "note": "The other case's record lists a doubt on this."}, "the barrier to uniform reversal across the cation planes, in meV per formula unit": {"r²SCAN+rVV10": 14.1, "r²SCAN": 13.9, "PBEsol": 12.4, "LDA": 14.3, "HSE06": 14.2, "methods_agree_on_the_sign": "yes"}, "the barrier on the lowest free path found, in meV per formula unit": {"r²SCAN+rVV10": -49.0, "methods_agree_on_the_sign": "yes among these, but there is no value in r²SCAN, PBEsol and LDA"}, "the polarisation that reverses by the tetragonal structure, in μC/cm²": {"r²SCAN+rVV10": -5.6, "r²SCAN": -6.3, "PBEsol": -5.5, "LDA": -5.0, "methods_agree_on_the_sign": "yes"}, "the polarisation that reverses across the cation planes, in μC/cm²": {"r²SCAN+rVV10": 3.5, "r²SCAN": 4.2, "PBEsol": 3.5, "LDA": 2.9, "methods_agree_on_the_sign": "yes"}}, "r²SCAN+rVV10_structure_at_the_top_by_the_tetragonal_structure": {"cell_A": [[10.497, -0.078, -0.147], [-0.213, 10.203, -0.147], [-0.213, -0.078, 10.182]], "fractional_positions": {"Hf": "0.0060 0.0051 0.0129; 0.0061 0.0072 0.5131; 0.9950 0.2510 0.7647; 0.0071 0.5077 0.5123; 0.9948 0.7529 0.2669; 0.2563 0.2432 0.5074; 0.2566 0.7431 0.5072; 0.4955 0.2527 0.2665; 0.4939 0.2535 0.7678; 0.5066 0.5067 0.0139; 0.5057 0.5066 0.5129; 0.4961 0.7517 0.2660; 0.7415 0.9974 0.7591; 0.7569 0.2415 0.0063; 0.7544 0.2427 0.5074; 0.7569 0.7429 0.0068", "Zr": "0.9945 0.2521 0.2674; 0.0038 0.5043 0.0139; 0.9955 0.7514 0.7657; 0.2438 0.9954 0.2607; 0.2427 0.9978 0.7603; 0.2540 0.2437 0.0087; 0.2442 0.4961 0.2611; 0.2425 0.4967 0.7610; 0.2541 0.7432 0.0091; 0.5062 0.0065 0.0139; 0.5043 0.0066 0.5136; 0.4953 0.7520 0.7672; 0.7441 0.9962 0.2603; 0.7433 0.4969 0.2606; 0.7426 0.4948 0.7601; 0.7550 0.7436 0.5087", "O": "0.1534 0.1260 0.1367; 0.1029 0.1294 0.3886; 0.1525 0.1324 0.6378; 0.1003 0.1278 0.8870; 0.0884 0.3830 0.1528; 0.1562 0.3826 0.4043; 0.0833 0.3884 0.6544; 0.1555 0.3801 0.9007; 0.1537 0.6275 0.1383; 0.1028 0.6304 0.3875; 0.1534 0.6311 0.6368; 0.1016 0.6274 0.8878; 0.0876 0.8832 0.1520; 0.1565 0.8815 0.4028; 0.0854 0.8882 0.6532; 0.1566 0.8820 0.9016; 0.4031 0.1205 0.1381; 0.3535 0.1199 0.3873; 0.4017 0.1230 0.6369; 0.3535 0.1224 0.8865; 0.3395 0.3629 0.1538; 0.4056 0.3659 0.4027; 0.3366 0.3639 0.6526; 0.4056 0.3693 0.9015; 0.4033 0.6195 0.1378; 0.3544 0.6193 0.3878; 0.4019 0.6212 0.6358; 0.3537 0.6208 0.8877; 0.3404 0.8627 0.1543; 0.4059 0.8645 0.4023; 0.3380 0.8657 0.6513; 0.4056 0.8680 0.9017; 0.6546 0.1317 0.1381; 0.6019 0.1301 0.3879; 0.6535 0.1299 0.6375; 0.6027 0.1291 0.8864; 0.5856 0.3878 0.1548; 0.6561 0.3817 0.4031; 0.5840 0.3862 0.6537; 0.6559 0.3801 0.9029; 0.6541 0.6311 0.1379; 0.6017 0.6282 0.3872; 0.6525 0.6284 0.6375; 0.6026 0.6288 0.8890; 0.5872 0.8864 0.1542; 0.6562 0.8812 0.4015; 0.5870 0.8866 0.6540; 0.6585 0.8812 0.9015; 0.9027 0.1203 0.1364; 0.8538 0.1209 0.3881; 0.9016 0.1184 0.6374; 0.8531 0.1154 0.8878; 0.8387 0.3654 0.1503; 0.9047 0.3681 0.4026; 0.8363 0.3598 0.6546; 0.9056 0.3619 0.9023; 0.9028 0.6219 0.1376; 0.8549 0.6215 0.3872; 0.9017 0.6181 0.6369; 0.8527 0.6167 0.8882; 0.8391 0.8637 0.1524; 0.9061 0.8690 0.4009; 0.8378 0.8636 0.6544; 0.9075 0.8622 0.9052"}}, "notes_on_the_results": {"doubts": ["r²SCAN+rVV10 found no saddle near the free path's top, which was only relaxed across PET-MAD's path, and wasn't relaxed in other functionals.", "The free path's top lies at 1.95 eV a cell in PET-MAD and 0.28 in r²SCAN+rVV10, where an atom has moved 0.77 Å from the path. So the search is a poor guide here, and it wasn't tested that this saddle still joins the two states."]}, "run_times": ["tighter r²SCAN+rVV10 relaxations of the phases in our DFT code, 5 runs (96 atoms): 47 to 124 s each on 8 vCPUs (AMD EPYC, Intel Xeon).", "one route's r²SCAN+rVV10 relaxations and elastic bands in our DFT code, with starts and steps from PET-MAD, 4 runs (96 atoms): 816 to 1,020 s each on 4 vCPUs (AMD EPYC).", "a search for paths with PET-MAD, and its r²SCAN+rVV10 saddles in our DFT code (96 atoms): 940 s on 8 vCPUs (AMD EPYC).", "a search for paths with PET-MAD, and its r²SCAN+rVV10 saddles in our DFT code (96 atoms): 821 s on 16 vCPUs (AMD EPYC).", "r²SCAN+rVV10 single points in our DFT code, with a search for lower electronic states and Bader charges (96 atoms): 662 s on 16 vCPUs (AMD EPYC).", "the phases, bands and saddle relaxed again in r²SCAN, in our DFT code, with steps from PET-MAD (96 atoms): 1,156 s on 8 vCPUs (AMD EPYC).", "tighter r²SCAN relaxations of the phases in our DFT code (96 atoms): 215 s on 8 vCPUs (AMD EPYC).", "r²SCAN single points in our DFT code, with a search for lower electronic states (96 atoms): 307 s on 16 vCPUs (AMD EPYC).", "the phases, bands and saddle relaxed again in PBEsol, in our DFT code, with steps from PET-MAD (96 atoms): 1,259 s on 8 vCPUs (Intel Xeon).", "tighter PBEsol relaxations of the phases in our DFT code (96 atoms): 167 s on 8 vCPUs (AMD EPYC).", "PBEsol single points in our DFT code, with a search for lower electronic states (96 atoms): 53 s on 16 vCPUs (AMD EPYC).", "the phases, bands and saddle relaxed again in LDA, in our DFT code, with steps from PET-MAD (96 atoms): 1,223 s on 8 vCPUs (AMD EPYC).", "tighter LDA relaxations of the phases in our DFT code (96 atoms): 163 s on 8 vCPUs (AMD EPYC).", "LDA single points in our DFT code, with a search for lower electronic states (96 atoms): 54 s on 16 vCPUs (AMD EPYC).", "HSE06 single points in our DFT code, with a search for lower electronic states (96 atoms): 64 s on one H200.", "r²SCAN+rVV10 single points in our DFT code, with a search for lower electronic states and Berry phases (96 atoms): 841 s on 16 vCPUs (AMD EPYC).", "r²SCAN single points in our DFT code, with a search for lower electronic states and Berry phases (96 atoms): 1,175 s on 16 vCPUs (Intel Xeon).", "PBEsol single points in our DFT code, with a search for lower electronic states and Berry phases (96 atoms): 227 s on 16 vCPUs (AMD EPYC).", "LDA single points in our DFT code, with a search for lower electronic states and Berry phases (96 atoms): 208 s on 16 vCPUs (AMD EPYC).", "one route's r²SCAN+rVV10 relaxations and elastic bands in our DFT code, with starts and steps from PET-MAD (96 atoms): 1,327 s on 8 vCPUs (Intel Xeon).", "r²SCAN+rVV10 single points in our DFT code, with a search for lower electronic states (96 atoms): 355 s on 16 vCPUs (Intel Xeon).", "HSE06 single points in our DFT code, with a search for lower electronic states (96 atoms): 73 s on one H100."]}